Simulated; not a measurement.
{"formula": "SrNb(PO4)2", "space_group": "C2/m", "property": "effective masses", "method": {"name": "r²SCAN without spin–orbit coupling or phonons, as the bare bands' conductivity masses, averaged over each edge's carriers at 300 K", "program": "The DFT code and BoltzTraP2 26.3.1"}, "notes": ["A carrier's mass is the harmonic mean over directions.", "The distance to the next band is the least at one k-point, among the states within 0.1 eV of the edge.", "The masses are averaged over magnetic domains.", "The moments are held in their order, which a real crystal may have lost at 300 K. Another order, even of nearly the same energy, can halve or double a heavy mass.", "Values are capped at 50 mₑ. A heavier mass is only rough, and the interpolation's noise can make it far too light.", "The remaining notes are on the crystal's structure and ground state.", "r²SCAN can choose the wrong magnetic order, or give one to a crystal that really has none."], "caution": "Some of these results are doubtful; see the notes after them.", "structure": {"cell": {"a": 8.215, "b": 5.306, "c": 7.538, "beta": 93.9}, "sites": [["Sr", "2a", 0, 0, 0], ["Nb", "2c", 0, 0, 0.5], ["P", "4i", 0.3657, 0, 0.7268], ["O", "4i", 0.2335, 0, 0.5691], ["O", "4i", 0.2978, 0, 0.9069], ["O", "8j", 0.0307, 0.2596, 0.2953]], "relaxed_in": "r²SCAN", "starting_structure": "a calculated one from the Alexandria database"}, "values": {"electron_mass_mₑ": 6.2, "electron_masses_by_direction_mₑ": {"along b": 4.7, "at 2° from the normal to the bc plane": 5.0, "at 2° from c": 14}, "electron_density_of_states_mass_mₑ": 4.7, "effective_density_of_conduction_states_at_300_K_per_cm3": 2.5e+20, "distance_to_the_next_conduction_band_of_its_spin_eV": 0.15, "hole_mass_mₑ": 17, "hole_masses_by_direction_mₑ": {"along b": 5.9, "at 2° from a": "over 50", "at 2° from the normal to the ab plane": "over 50"}, "hole_density_of_states_mass_mₑ": 16, "effective_density_of_valence_states_at_300_K_per_cm3": 1.7e+21, "distance_to_the_next_valence_band_of_its_spin_eV": 2.87}, "ground_state": {"method": "r²SCAN", "program": "dft", "energy_above_hull_meV_per_atom": 33, "magnetic_order": "antiferromagnetic", "kind_of_order_is_decided_in_this_method": false}, "notes_on_the_results": {"notes": ["Holes: 5.86 mₑ along b, 110 at 2° from a and 1200 at 2° from the normal to the ab plane, with a harmonic mean of 16.6. Their density-of-states mass, with all bands and valleys, is 16.4 mₑ. At the edge's own wavevector, the next band of its spin lies 3.22 eV lower. Among the states within 0.1 eV of the edge, that vertical distance falls to about 2.87 eV.", "The gap of these bands, 0.95 eV, is well under HSE06's, 2.32, so their edges may be other states than the real ones, or have other shapes.", "The magnetic cell is twice as large as the crystal's primitive cell. That folds the bands, so the next band can be the same one, brought from another wavevector.", "The remaining notes are on the crystal's structure and ground state.", "The crystal's relaxation began in space group P-3m1 with 12 atoms in the primitive cell, and didn't keep that symmetry.", "The magnetic order is undecided, since the states that were compared may fill their orbitals differently.", "Against the structure on which the magnetic orders were first compared, the lowest one's relaxation strains the crystal by up to 10.0% and shifts atoms by up to 0.96 Å.", "Without a U, the gap in r²SCAN of a compound with moments on an open d shell can be several times too narrow."], "on_the_method": {"known_error": "We have no test on magnets or on bands as narrow as its electrons' and holes', whose masses depend strongly on the functional, and whose real carriers often hop as small polarons."}}, "run_times": {"this_property": ["r²SCAN single point with band energies, 4 runs (24 atoms, 128 k-points, spin-polarised): from 40 s (bands at 101 k-points) to 56 s (bands at 320 k-points) on 16 vCPUs (AMD EPYC), summing to 3.2 min.", "BoltzTraP2, band interpolation and Boltzmann transport (24 atoms, 6 bands, 366 irreducible k-points): 7 s on 4 vCPUs (AMD EPYC).", "Together these used 51 vCPU-minutes."]}}